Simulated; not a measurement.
{"formula": "La2Zr2O7", "space_group": "Fd-3m", "property": "relaxed structure and ground state", "method": {"name": "BLYP", "program": "dft", "in_general": "The crystal is relaxed with density functional theory in a plane-wave PAW code, using BLYP, a GGA functional, with spin. DFT starts from a learned potential's guess (PET-MAD or PET-OMat) where that lies near the starting structure, and from the starting structure too where the guess goes far. A few collinear magnetic orders are tried wherever a moment survives, and the relaxation keeps the starting symmetry unless such an order lowers it. All this is at 0 K, for perfectly ordered crystals, without zero-point energy, spin–orbit coupling, a Hubbard U or long-range dispersion forces."}, "values": {"volume_Å3_per_atom": 15.01, "density_g_per_cm3": 5.75, "formation_energy_eV_per_atom": -3.665, "band_gap_eV": 4.08, "least_direct_gap_eV": 4.08, "magnetic_order": "none"}, "structure": {"origin_choice": 2, "cell": {"a": 10.973}, "sites": [["La", "16c", 0, 0, 0], ["Zr", "16d", 0.5, 0.5, 0.5], ["O", "8a", 0.125, 0.125, 0.125], ["O", "48f", 0.4193, 0.125, 0.125]], "relaxed_in": "BLYP", "starting_structure": "a measured one from the Crystallography Open Database", "before_relaxation": {"space_group": "Fd-3m", "origin_choice": 2, "cell": {"a": 10.786}, "sites": [["La", "16c", 0, 0, 0], ["Zr", "16d", 0.5, 0.5, 0.5], ["O", "8a", 0.125, 0.125, 0.125], ["O", "48f", 0.42, 0.125, 0.125]]}}, "measured": ["Measured at an unlisted temperature: a = 10.786 Å (Deiseroth and Müller-Buschbaum, Zeitschrift für anorganische und allgemeine Chemie, 1970; COD 2002248). The relaxed volume is 5.3% larger. In the measured cell, the relaxed fractional coordinates put every atom within 0.01 Å of its measured place."], "notes_on_the_results": {"notes": ["Relaxed La₂Zr₂O₇: space group Fd-3m, 22 atoms in the primitive cell, 15.01 Å³ per atom, 5.75 g/cm³", "Neighbours: La has 8 O (2 at 2.38 and 6 at 2.69 Å, the nearest two 180° apart). Zr has 6 O at 2.13 Å [ZrO₆ octahedron, angles 83 to 97°]. O1 has 4 La at 2.38 Å. O2 has 2 Zr at 2.13 Å (131° apart) and 2 La at 2.69 Å. The shortest La–La distance is 3.88 Å, La–Zr 3.88 Å and Zr–Zr 3.88 Å.", "Formation energy: −3.665 eV per atom, from double hcp La (space group P6_3/mmc), hcp Zr (space group P6_3/mmc) and O₂ molecules.", "Magnetism: no moments survive from a start with parallel spins.", "Band gap (BLYP): 4.08 eV, direct, at Γ."]}, "run_times": {"this_calculation": ["BLYP single point, 2 runs (22 atoms): 6 s (3×3×3 k-mesh, spin-polarised) and 7 s (5×5×5 k-mesh) on 4 vCPUs (AMD EPYC).", "BLYP relaxation (22 atoms, 3×3×3 k-mesh, 6 steps): 7 s on 4 vCPUs (AMD EPYC).", "BLYP single point with band energies, 2 runs (22 atoms, 3×3×3 k-mesh): 5 s (bands at 5 k-points) and 8 s (bands at 20 k-points) on 4 vCPUs (AMD EPYC).", "Together these used 2.2 vCPU-minutes."]}}